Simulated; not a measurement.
{"formula": "Sr2La2CuMnO8", "space_group": "C2/m", "property": "Bader charges", "method": {"name": "r²SCAN+U (U = 3 eV on Cu and 1.7 eV on Mn), with Bader's analysis of the density", "program": "our DFT code", "known_error": "In our tests on over 100 crystals, our DFT code's and VASP's mean charges of an element differed by 0.01 e in the median, and by about 0.3 e at most, in perchlorates, where our DFT code's match a calculation with all the electrons."}, "notes": ["Sites are numbered by element in the order of the structure's list, and are given only where an element's atoms differ by 0.05 e or more.", "A Bader charge is not an oxidation state: in a salt it's usually smaller, and in an alloy it also counts how the atoms share the space.", "Our own script averages the atoms' charges, and gives any maximum of the density on a bond between two like atoms of a non-metal or metalloid to those atoms.", "The remaining notes are on the crystal's structure and ground state.", "In our tests on ten oxides and oxychlorides of divalent Cu, the gap in r²SCAN with a U missed measured ones by 0.4 eV on average, and was from 1.0 too narrow to 0.4 too wide.", "r²SCAN+U can choose the wrong magnetic order, or give one to a crystal that really has none.", "Where Cu is beyond divalent, the gap and the moments can be false: r²SCAN with a U gave both to LaCuO₃, whose films are paramagnetic metals (Wang et al., arXiv:2504.07369, 2025)."], "structure": {"cell": {"a": 13.447, "b": 3.785, "c": 15.249, "beta": 106.96}, "sites": [["Sr", "4i", 0.3531, 0, 0.2167], ["Sr", "4i", 0.3572, 0, 0.9635], ["La", "4i", 0.3606, 0, 0.4641], ["La", "4i", 0.3648, 0, 0.7113], ["Cu", "4i", 0.0062, 0, 0.6277], ["Mn", "4i", 0.0045, 0, 0.8767], ["O", "2a", 0, 0, 0], ["O", "2c", 0, 0, 0.5], ["O", "4i", 0.0033, 0, 0.7552], ["O", "4i", 0.1516, 0, 0.1683], ["O", "4i", 0.1562, 0, 0.9156], ["O", "4i", 0.1805, 0, 0.4199], ["O", "4i", 0.187, 0, 0.6655], ["O", "4i", 0.501, 0, 0.8755], ["O", "4i", 0.4989, 0, 0.3746]], "relaxed_in": "r²SCAN+U (U = 3 eV on Cu and 1.7 eV on Mn)", "starting_structure": "a calculated one from the Alexandria database"}, "values": {"mean_charges_e": {"Sr": 1.6, "La": 2.1, "Cu": 1.18, "Mn": 1.98, "O": -1.32}, "charges_of_unlike_sites_e": {"O1": -1.28, "O2": -1.28, "O3": -1.25, "O4": -1.35, "O5": -1.35, "O6": -1.39, "O7": -1.4, "O8": -1.25, "O9": -1.29}, "mean_basin_volumes_Å3": {"Sr": 16.3, "La": 17.6, "Cu": 8.2, "Mn": 6.6, "O": 12.9}}, "ground_state": {"method": "r²SCAN+U", "program": "our DFT code", "energy_above_hull_meV_per_atom": 7, "magnetic_order": "antiferromagnetic"}, "run_times": {"this_property": ["Our DFT code, r²SCAN+U single point with Bader charges (56 atoms, 96 k-points, spin-polarised): 2.6 min on 32 vCPUs (AMD EPYC)."]}}